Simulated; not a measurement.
{"formula": "C32H26O6", "space_group": "P-1", "property": "effective masses", "method": {"name": "r²SCAN+rVV10 without spin–orbit coupling or phonons, as the bare bands' conductivity masses, averaged over each edge's carriers at 300 K", "program": "The DFT code and BoltzTraP2 26.3.1"}, "notes": ["A carrier's mass is the harmonic mean over directions.", "The distance to the next band is the least at one k-point, among the states within 0.1 eV of the edge.", "A density-of-states mass gives the effective density of states at 300 K, and can lie under the conductivity mass where a band isn't parabolic.", "Coordinates of k are in the reciprocal axes of the conventional cell.", "The remaining notes are on the crystal's structure and ground state.", "In a crystal of molecules, the gap in r²SCAN+rVV10 was typically 35 to 45% narrower than by G₀W₀ in our tests."], "values": {"electron_mass_mₑ": 3.2, "electron_masses_by_direction_mₑ": {"at 10° from a": 1.9, "at 13° from the normal to the ab plane": 3.9, "at 15° from b": 5.8}, "electron_density_of_states_mass_mₑ": 2.7, "effective_density_of_conduction_states_at_300_K_per_cm3": 1.1e+20, "conduction_bottom_at": "zone-boundary point k = (0.5, 0, 0.5)", "distance_to_the_next_conduction_band_eV": 0.21, "hole_mass_mₑ": 5.0, "hole_masses_by_direction_mₑ": {"at 8° from a": 2.1, "at 22° from the normal to the ac plane": 12, "at 11° from [011]": 25}, "hole_density_of_states_mass_mₑ": 5.8, "effective_density_of_valence_states_at_300_K_per_cm3": 3.5e+20, "valence_top_at": "zone-boundary point k = (0.5, 0, 0)", "distance_to_the_next_valence_band_eV": 0.12}, "structure": {"cell": {"a": 7.352, "b": 8.17, "c": 10.553, "alpha": 68.69, "beta": 74.6, "gamma": 87.7}, "sites": [["C", "2i", 0.0226, 0.3403, 0.3739], ["C", "2i", 0.0375, 0.2928, 0.5103], ["C", "2i", 0.1192, 0.2523, 0.2873], ["C", "2i", 0.156, 0.1606, 0.5595], ["C", "2i", 0.1661, 0.1066, 0.7068], ["C", "2i", 0.1841, 0.8432, 0.914], ["C", "2i", 0.2325, 0.1166, 0.338], ["C", "2i", 0.2286, 0.6705, 0.9711], ["C", "2i", 0.2365, 0.9307, 0.7674], ["C", "2i", 0.2574, 0.0739, 0.4735], ["C", "2i", 0.3111, 0.0592, 0.1248], ["C", "2i", 0.3265, 0.5841, 0.8838], ["C", "2i", 0.3376, 0.8479, 0.6779], ["C", "2i", 0.3817, 0.6722, 0.7375], ["C", "2i", 0.399, 0.9466, 0.5218], ["C", "2i", 0.475, 0.5797, 0.2994], ["H", "2i", 0.0418, 0.6458, 0.4188], ["H", "2i", 0.0661, 0.5548, 0.6665], ["H", "2i", 0.1006, 0.2873, 0.1824], ["H", "2i", 0.1028, 0.9079, 0.9816], ["H", "2i", 0.1656, 0.0694, 0.1175], ["H", "2i", 0.1836, 0.6006, 0.0844], ["H", "2i", 0.394, 0.1824, 0.0552], ["H", "2i", 0.3574, 0.448, 0.9299], ["H", "2i", 0.3715, 0.9516, 0.0936], ["H", "2i", 0.3769, 0.5886, 0.2355], ["H", "2i", 0.4043, 0.612, 0.3911], ["H", "2i", 0.4225, 0.8549, 0.4664], ["H", "2i", 0.4005, 0.3302, 0.7628], ["O", "2i", 0.1051, 0.1963, 0.779], ["O", "2i", 0.322, 0.0163, 0.2654], ["O", "2i", 0.4726, 0.5969, 0.6452]], "relaxed_in": "r²SCAN+rVV10", "starting_structure": "a measured one from the Crystallography Open Database"}, "ground_state": {"method": "r²SCAN+rVV10", "program": "dft", "energy_above_hull_meV_per_atom": 215, "magnetic_order": "none"}, "notes_on_the_results": {"notes": ["The remaining notes are on the crystal's structure and ground state.", "Its volume ends 6% smaller than in the measured structure from which it began. The calculation leaves out thermal and zero-point expansion."], "on_the_method": {"known_error": "We have no test on crystals of molecules or on bands as narrow as its electrons' and holes', whose masses depend strongly on the functional, and whose real carriers often hop as small polarons."}}, "run_times": {"this_property": ["r²SCAN+rVV10 single point with band energies, 4 runs (64 atoms, 18 k-points): from 11 s (bands at 58 k-points) to 2.0 min (bands at 320 k-points) on 16 vCPUs, summing to 4.3 min.", "BoltzTraP2, band interpolation and Boltzmann transport (64 atoms, 6 bands, 307 irreducible k-points): 4 s on 4 vCPUs (AMD EPYC).", "Together these used 69 vCPU-minutes."]}}